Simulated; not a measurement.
{"formula": "CaMn(BO3)2", "space_group": "R-3", "property": "electronic permittivity and Born charges", "method": {"name": "HSE06 perturbation theory, with the ions held, on the structure from r²SCAN+U (U = 1.7 eV on Mn), in its magnetic order", "program": "dft", "known_error": "In our tests of HSE06 on 15 magnetic insulators, beside four in which it gave no value or didn't finish, the electronic permittivity was typically 6% from the measured one, and no crystal's mean error was much over 10%, except in two compounds of Eu, whose values were 20 and 51% too high."}, "notes": ["The indices and the reflectance, at normal incidence, hold well below the gap and above the vibrations, and the polarisability is by Clausius and Mossotti's relation. A single permittivity is a mean over directions, and the single index and the reflectance follow from the mean electronic permittivity. The principal indices are listed lowest first, and the birefringence is their spread.", "Tensors have x along a and y in the plane of a and b, and a Born tensor is that of the atom at its site's listed position, with a row for each direction of the field.", "The structure's stability wasn't tested in HSE06.", "The remaining notes are on the crystal's structure and ground state.", "In our tests on oxides, the gap in r²SCAN with a U missed measured ones by 0.5 eV on average, and was about as often too wide as too narrow.", "r²SCAN+U can choose the wrong magnetic order, or give one to a crystal that really has none."], "values": {"electronic_permittivity": 4.01, "refractive_index": 2.0, "principal_refractive_indices": [1.792, 2.101, 2.101], "birefringence": 0.31, "reflectance_below_the_gap": 0.112, "electronic_polarisability_Å3_per_formula_unit": 12.0, "electronic_permittivity_tensor": [[4.42, 0, 0], [0, 4.42, 0], [0, 0, 3.21]], "born_charges_e": [{"site": "Ca", "mean": 2.68, "tensor": [[2.39, -0.15, 0], [0.15, 2.39, 0], [0, 0, 3.25]]}, {"site": "Mn", "mean": 4.14, "tensor": [[4.69, -0.4, 0], [0.4, 4.69, 0], [0, 0, 3.04]]}, {"site": "B", "mean": 2.55, "tensor": [[3.5, 0.93, 0], [-0.93, 3.5, 0], [0, 0, 0.66]]}, {"site": "O", "mean": -1.99, "tensor": [[-2.64, -1.04, -0.76], [-0.6, -2.05, -0.06], [-0.48, 0.05, -1.27]]}]}, "structure": {"cell": {"a": 4.718, "c": 15.636}, "sites": [["Ca", "3a", 0, 0, 0], ["Mn", "3b", 0, 0, 0.5], ["B", "6c", 0, 0, 0.2333], ["O", "18f", 0.0226, 0.4005, 0.9044]], "relaxed_in": "r²SCAN+U (U = 1.7 eV on Mn)", "starting_structure": "a calculated one from the Open Quantum Materials Database"}, "ground_state": {"method": "r²SCAN+U", "program": "dft", "energy_above_hull_meV_per_atom": 11, "magnetic_order": "antiferromagnetic"}, "run_times": {"this_property": ["HSE06 single point (20 atoms, 25 k-points, spin-polarised): 12 s on 16 vCPUs (AMD EPYC).", "HSE06 DFPT permittivity and Born charges with their ground state (20 atoms, 25 k-points, further k-points of its own for the field's response, spin-polarised): 2.1 min on 32 vCPUs (AMD EPYC).", "Together these used 71 vCPU-minutes."]}}